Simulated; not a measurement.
{"formula": "VCrIr2", "space_group": "P4/mmm", "property": "optical response and colour of a metal", "method": {"name": "r²SCAN", "program": "dft", "known_error": "In our tests on 21 metals, its reflectance near 633 nm missed the measured one by 4 percentage points in the median, but by 19 to 28 in copper, TiN and AuAl₂, and in an earlier test by 38 in VN."}, "notes": ["The spectrum is that of independent particles, without local fields or spin–orbit coupling. The free electrons' damping isn't calculated, but taken as 0.1 eV. The transitions between bands are smeared by 0.1 eV, and their lifetimes, which would smooth peaks and dips, are left out.", "A reflectance is a flat surface's at normal incidence, and the colour is that of its mirror reflection in daylight. They and ε are means over polarisations. The film is free-standing and has that mean ε, and the sunlight is AM1.5G. The sphere is far smaller than the wavelength, and a value for a range is a mean over photon energy.", "These are the figures of the magnetic order that is given, and can change much with that order. The plasma energy and colour can be far off if the moments are false.", "The lowest plasmon is taken as the first energy at which ε₁ rises through zero with an ε₂ under 2, or under 5 if that zero is sharp. The strongest peak of energy loss can lie far higher. Over 8 eV ε₁ often grazes zero, so the plasmon can be many eV wide, and another zero could have counted. Its energy hasn't been tested against measurement.", "The remaining notes are on the crystal's structure and ground state.", "r²SCAN puts the magnetic metals Cr, Fe and Co too low in energy beside many of their compounds, so one that has been made can seem unstable, most of all where that element is among its competing phases.", "r²SCAN can give a metal moments that are too large, or that the real one lacks, and can choose the wrong order."], "structure": {"cell": {"a": 3.884, "c": 3.609}, "sites": [["V", "1a", 0, 0, 0], ["Cr", "1c", 0.5, 0.5, 0], ["Ir", "2e", 0, 0.5, 0.5]], "relaxed_in": "r²SCAN", "starting_structure": "a calculated one from the Alexandria database"}, "values": {"unscreened_plasma_energy_of_free_electrons_eV": 3.98, "least_unscreened_plasma_energy_over_polarisations_eV": 3.84, "polarisation_of_plasmon_and_onset": "none, as they are those of the mean ε", "lowest_plasmon_eV": 12.48, "interband_onset_eV": null, "reflectance_percent": {"450 nm": 62, "550 nm": 63, "633 nm": 63, "650 nm": 64}, "permittivity_at_633_nm": {"ε1": -2.7, "ε2": 34}, "interband_ε2": {"0.5 eV": 82, "0.75 eV": 71, "1 eV": 81, "1.25 eV": 54, "1.5 eV": 52, "2 eV": 33, "3 eV": 27, "5 eV": 11}, "plasmonic_quality_−ε1/ε2_at_633_nm": 0.08, "colour_CIELAB": {"L*": 83, "a*": -1, "b*": 0, "C*": 1}, "sunlight_absorbed_by_an_opaque_piece_percent": 33, "daylight_through_a_10_nm_film_percent": 11, "width_of_hyperbolic_range_eV": 0.0, "absorption_of_a_small_sphere_in_water_um2_per_um3": {"400 to 700 nm": 8.3, "700 to 1350 nm": 2.6}, "mean_interband_ε2_from_800_to_2500_nm": 66}, "ground_state": {"method": "r²SCAN", "program": "dft", "energy_above_hull_meV_per_atom": 18, "magnetic_order": "antiferromagnetic"}, "notes_on_the_results": {"notes": ["The free electrons' plasma energy is 3.98 eV (3.8 across c and 4.2 along c). The mean ε₁ first rises through zero at 0.55 eV, but with an ε₂ of 83 that is too damped to count as a plasmon. The lowest zero that is sharp, or has little loss, is the plasmon at 12.48 eV.", "The mean ε₂ of the transitions between bands is already over 1 at 0.3 eV, the lowest energy that is looked at, so no onset is given. A clear window, in which it stays under 1 just above the plasmon, is looked for only where the plasmon lies under 5 eV.", "At 633 nm, by axis, ε is −4.6 + 36i across c and 1.2 + 29i along c. Depending on the polarisation, it reflects 65% across c and 59% along c, a contrast of 6 points.", "The absorption of a small sphere of it in water has no strong, clear peak between 0.5 and 5 eV, but rises to 47 μm² per μm³ by 5 eV. The sphere's plasmon needs ε₁ near −3.5 and a small ε₂.", "From 1.04 eV to 1.60 eV, ε₁ is negative for one polarisation and positive for another, and that is the widest of several such stretches. But to count as hyperbolic it has to be larger in size than ε₂ in both, and no such range is 0.05 eV wide. Within that stretch it comes nearest at 1.38 eV, where ε is 9.8 + 52i across c and −8.1 + 44i along c."]}, "run_times": {"this_property": ["r²SCAN single point with independent-particle optics (8 atoms, 10×10×10 k-mesh, 139 bands, k·p interpolation between the k-points, spin-polarised): 4.7 min on 4 vCPUs (AMD EPYC)."]}}